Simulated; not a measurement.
{"formula": "RbPtO2", "space_group": "Cmcm", "property": "band gap and magnetic moments under pressure", "method": {"name": "r²SCAN, from cells of slightly less and more volume with the shape and atoms relaxed, at 0 K", "program": "dft", "known_error": "In our tests of r²SCAN on nine mostly stiff crystals without moments, the gap's dE/d ln V was on average 1.0 eV from the measured one and its dE/dP 7 meV per GPa, though a soft crystal's error per GPa can be many times that, and those tests say nothing of a magnet's slopes."}, "notes": ["The slopes leave out spin–orbit coupling, which can change them.", "The remaining notes are on the crystal's structure and ground state.", "r²SCAN can choose the wrong magnetic order, or give one to a crystal that really has none."], "caution": "Some of these results are doubtful; see the notes after them.", "structure": {"cell": {"a": 4.854, "b": 11.909, "c": 6.059}, "sites": [["Rb", "4c", 0, 0.1949, 0.25], ["Pt", "4c", 0, 0.4973, 0.25], ["O", "8f", 0, 0.3944, 0.5052]], "relaxed_in": "r²SCAN", "starting_structure": "a calculated one from the Alexandria database"}, "values": {"gap_slope_with_pressure_meV_per_GPa": 5.5, "gap_slope_with_log_volume_eV": -0.11, "least_direct_gap_slope_with_log_volume_eV": -0.09, "log_moment_slope_with_log_volume": 0.1, "hydrostatic_bulk_modulus_GPa": 19.4}, "ground_state": {"method": "r²SCAN", "program": "dft", "energy_above_hull_meV_per_atom": 10, "band_gap_eV": 0.62, "band_gap_with_spin_orbit_eV": 0.55, "magnetic_order": "antiferromagnetic"}, "notes_on_the_results": {"notes": ["With 2% less and more volume (steps of 0.02 in ln V), and the shape and atoms relaxed, in the same magnetic order, the pressure changes by +0.40 and −0.38 GPa, which is a bulk modulus of 19.4 GPa. Each 1% of volume changes a by 1.05%, b by −0.08% and c by 0.03%.", "The r²SCAN gap changes by +2 meV when squeezed and by −2 meV when stretched, so dE/d ln V is −0.11 eV and dE/dP is 5.5 meV per GPa.", "The gap stays direct, so the least direct gap has nearly the same slope.", "The integral of the spin density's size, which is 0.21 μB per atom, changes by −0.21% when squeezed and by +0.20% when stretched, so d ln m/d ln V is 0.10.", "A slope of under 1 eV in the volume is within the method's error, so even its sign is unsure.", "The remaining notes are on the crystal's structure and ground state.", "In its magnetic order, a distortion strains the crystal by up to 0.7% and shifts atoms by up to 0.01 Å, which is averaged out in the structure that is given.", "Where a spin is spread over several atoms, as here, the gap in r²SCAN was typically about half of HSE06's in our tests."]}, "run_times": {"this_property": ["r²SCAN relaxation in a fixed cell, 11 runs (16 atoms, 120 k-points, spin-polarised): from 27 s (2 steps) to 99 s (4 steps) on 16 vCPUs (Intel Xeon), summing to 8.9 min.", "r²SCAN single point with band energies, 3 runs (16 atoms, 120 k-points, spin-polarised): from 30 s (bands at 80 k-points) to 68 s (bands at 86 k-points) on 16 vCPUs (Intel Xeon), summing to 2.3 min.", "Together these used 3.0 vCPU-hours."]}}